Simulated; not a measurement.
{"formula": "SrFeZnGa2", "space_group": "P4/mmm", "property": "electric field gradients and quadrupole couplings", "method": {"name": "r²SCAN", "program": "dft", "known_error": "In our tests on 74 crystals, none a known magnet or with a U, 83 quadrupole couplings lay typically 10% from the measured ones, but small ones can be far off, and in four salts with nearly degenerate d orbitals Fe's Mössbauer splittings were mostly 1.6 to 3 times too large."}, "notes": ["The gradients are for atoms at rest. Vzz is the tensor's principal value of largest size. A coupling is the size of eQVzz/h, for the isotope's tabulated quadrupole moment Q (Stone, IAEA, INDC(NDS)-0833, 2021).", "The gradients are those of the magnetic state, whose order, uneven filling of the orbitals or slight distortion can give a site a gradient or an asymmetry that the structure's symmetry forbids. Where it makes a site's atoms differ, the largest is given. An NQR line leaves out the hyperfine field of that order, which would split it.", "The remaining notes are on the crystal's structure and ground state.", "r²SCAN puts the magnetic metals Cr, Fe and Co too low in energy beside many of their compounds, so one that has been made can seem unstable, most of all where that element is among its competing phases.", "r²SCAN can give a metal moments that are too large, or that the real one lacks, and can choose the wrong order."], "caution": "Some of these results are doubtful; see the notes after them.", "structure": {"cell": {"a": 4.631, "c": 4.762}, "sites": [["Sr", "1a", 0, 0, 0], ["Fe", "1d", 0.5, 0.5, 0.5], ["Zn", "1c", 0.5, 0.5, 0], ["Ga", "2e", 0, 0.5, 0.5]], "relaxed_in": "r²SCAN", "starting_structure": "a calculated one from the Alexandria database"}, "values": {"sites": {"Sr": {"Vzz_1e21_V_per_m2": 0.66, "asymmetry": 0.0, "isotope": "87Sr", "quadrupole_coupling_size_MHz": 4.85, "highest_NQR_line_MHz": 0.808}, "Fe": {"Vzz_1e21_V_per_m2": -1.68, "asymmetry": 0.0}, "Zn": {"Vzz_1e21_V_per_m2": -10.6, "asymmetry": 0.0, "isotope": "67Zn", "quadrupole_coupling_size_MHz": 31.1, "highest_NQR_line_MHz": 9.34}, "Ga": {"Vzz_1e21_V_per_m2": -15.9, "asymmetry": 0.27, "Vzz_axis": "at right angles to c (towards a neighbouring Fe)", "isotope": "69Ga", "quadrupole_coupling_size_MHz": 65.7, "highest_NQR_line_MHz": 33.2}}}, "ground_state": {"method": "r²SCAN", "program": "dft", "energy_above_hull_meV_per_atom": 146, "magnetic_order": "antiferromagnetic"}, "notes_on_the_results": {"notes": ["By Löwdin's projections, Ga's p orbital along the axis of Vzz holds 0.91 electrons, and the two across it 0.73 each on average. These counts move charge from anions to cations, so they compare only between sites with like neighbours, and to about 0.03 electron. In our tests an imbalance of under 0.2 electron followed the gradient poorly.", "At Sr, Fe and Zn, a coarser mesh of k-points may change the gradient by up to a quarter, or by 0.04 × 10²¹ V/m² where it is small."]}, "run_times": {"this_property": ["r²SCAN single point with electric field gradients, 2 runs (10 atoms, spin-polarised): 16 s (10×10×10 k-mesh) and 33 s (2,025 k-points) on 16 vCPUs (AMD EPYC).", "r²SCAN single point (10 atoms, 432 k-points, spin-polarised): 18 s on 16 vCPUs (AMD EPYC).", "Together these used 18 vCPU-minutes."]}}